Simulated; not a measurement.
{"formula": "HfTi3Mn4", "space_group": "P4/mmm", "property": "optical response and colour of a metal", "method": {"name": "r²SCAN", "program": "dft", "known_error": "In our tests on 21 metals, its reflectance near 633 nm missed the measured one by 4 percentage points in the median, but by 19 to 28 in copper, TiN and AuAl₂, and in an earlier test by 38 in VN."}, "notes": ["The spectrum is that of independent particles, without local fields or spin–orbit coupling. The free electrons' damping isn't calculated, but taken as 0.1 eV. The transitions between bands are smeared by 0.1 eV, and their lifetimes, which would smooth peaks and dips, are left out.", "A reflectance is a flat surface's at normal incidence, and the colour is that of its mirror reflection in daylight. They and ε are means over polarisations. The film is free-standing and has that mean ε, and the sunlight is AM1.5G. The sphere is far smaller than the wavelength, and a value for a range is a mean over photon energy. The dip is the lowest clear local minimum from 390 to 750 nm, and its place is only rough.", "These are the figures of the magnetic order that is given, and can change much with that order. The plasma energy and colour can be far off if the moments are false.", "The lowest plasmon is taken as the first energy at which ε₁ rises through zero with an ε₂ under 2, or under 5 if that zero is sharp. The strongest peak of energy loss can lie far higher. Over 8 eV ε₁ often grazes zero, so the plasmon can be many eV wide, and another zero could have counted. Its energy hasn't been tested against measurement.", "The remaining notes are on the crystal's structure and ground state.", "r²SCAN can give a metal moments that are too large, or that the real one lacks, and can choose the wrong order."], "structure": {"cell": {"a": 4.428, "c": 6.345}, "sites": [["Hf", "1a", 0, 0, 0], ["Ti", "1b", 0, 0, 0.5], ["Ti", "1c", 0.5, 0.5, 0], ["Ti", "1d", 0.5, 0.5, 0.5], ["Mn", "4i", 0, 0.5, 0.2671]], "relaxed_in": "r²SCAN", "starting_structure": "a calculated one from the Alexandria database"}, "values": {"unscreened_plasma_energy_of_free_electrons_eV": 5.49, "least_unscreened_plasma_energy_over_polarisations_eV": 5.42, "polarisation_of_plasmon_and_onset": "none, as they are those of the mean ε", "lowest_plasmon_eV": 17.16, "interband_onset_eV": null, "reflectance_percent": {"450 nm": 40, "550 nm": 38, "633 nm": 39, "650 nm": 39}, "permittivity_at_633_nm": {"ε1": 2.1, "ε2": 10}, "dip_in_reflectance": {"wavelength_nm": 520, "reflectance_percent": 37}, "interband_ε2": {"0.5 eV": 48, "0.75 eV": 30, "1 eV": 18, "1.25 eV": 10, "1.5 eV": 8.3, "2 eV": 9.9, "3 eV": 15, "5 eV": 9.7}, "colour_CIELAB": {"L*": 68, "a*": 2, "b*": -2, "C*": 3}, "sunlight_absorbed_by_an_opaque_piece_percent": 42, "daylight_through_a_10_nm_film_percent": 39, "width_of_hyperbolic_range_eV": 0.0, "absorption_of_a_small_sphere_in_water_um2_per_um3": {"400 to 700 nm": 15, "700 to 1350 nm": 9.5}, "mean_interband_ε2_from_800_to_2500_nm": 21}, "ground_state": {"method": "r²SCAN", "program": "dft", "energy_above_hull_meV_per_atom": 55, "magnetic_order": "ferrimagnetic"}, "notes_on_the_results": {"notes": ["The free electrons' plasma energy is 5.49 eV (5.5 across c and 5.4 along c). The mean ε₁ first rises through zero at 1.81 eV, but with an ε₂ of 9.0 that is too damped to count as a plasmon. The lowest zero that is sharp, or has little loss, is the plasmon at 17.16 eV.", "Up to 8 eV, the mean ε₂ of the transitions between bands has a local peak of 18 at 3.6 eV. It is already over 1 at 0.3 eV, the lowest energy that is looked at, so no onset is given. A clear window, in which it stays under 1 just above the plasmon, is looked for only where the plasmon lies under 5 eV.", "Between 0.5 and 5 eV, a small sphere of it in water absorbs with its most prominent peak at 1.69 eV, where its cross-section for each volume is 20 μm² per μm³ and ε is −2.5 + 8.7i for the polarisation that absorbs most. By 5 eV that cross-section has risen further, to 54. The sphere's plasmon needs ε₁ near −3.5 and a small ε₂.", "From 3.71 eV to 4.16 eV, ε₁ is negative for one polarisation and positive for another. But to count as hyperbolic it has to be larger in size than ε₂ in both, and no such range is 0.05 eV wide. Within that stretch it comes nearest at 3.80 eV, where ε is −1.2 + 17i across c and 0.67 + 15i along c."]}, "run_times": {"this_property": ["r²SCAN single point with independent-particle optics (8 atoms, 720 k-points, 180-point k-mesh for the optics, 146 bands, k·p interpolation between the k-points, spin-polarised): 1.7 min on 4 vCPUs (AMD EPYC)."]}}